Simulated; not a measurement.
{"formula": "Al2TiO5", "space_group": "Cmcm", "property": "point defect", "of": {"defect": "Cl on O's site", "site": ["O", "8f", 0, 0.0445, 0.617]}, "method": {"name": "HSE06 supercell at one k-point, with the atoms held where r²SCAN left them after a search in PBEsol, and corrected for its size", "program": "VASP 6.6.1, with our DFT code for the band gap and the permittivities, and pydefect 0.10.1 for the correction", "known_error": "Twenty donors' levels were 0.13 eV from measured ones on average, but the eight deeper than 0.1 eV were 0.3 off and the worst 1.2."}, "notes": ["Only the nearest neighbours are listed, so longer bonds may be left out.", "In such a compound of Ti, HSE06's gap may be too wide as well as too narrow, and the levels' depths err with it.", "The remaining notes are on the crystal's structure and ground state.", "In a wide-gap oxide of Ti, V, Nb, Ta, Mo or W, the gap in r²SCAN is typically 0 to 15% below the measured edge of absorption, by our tests."], "caution": "Some of these results are doubtful; see the notes after them.", "values": {"host_band_gap_eV": 4.75, "stable_charges": [1, 0], "transition_levels": [{"charges": "+1/0", "above_valence_band_eV": 3.7, "below_conduction_band_eV": 1.05}]}, "structure": {"cell": {"a": 3.592, "b": 9.347, "c": 9.671}, "sites": [["Al", "8f", 0, 0.1405, 0.0557], ["Ti", "4c", 0, 0.8159, 0.25], ["O", "4c", 0, 0.2359, 0.25], ["O", "8f", 0, 0.0445, 0.617], ["O", "8f", 0, 0.3125, 0.5665]], "relaxed_in": "r²SCAN", "starting_structure": "a calculated one from the Materials Project"}, "ground_state": {"method": "r²SCAN", "program": "our DFT code", "energy_above_hull_meV_per_atom": 23, "magnetic_order": "none"}, "notes_on_the_results": {"notes": ["Charges from +1 to −1 were calculated, in a supercell of 96 atoms whose images lie 10.0 Å apart. There, at one mean-value k-point, away from Γ, VASP relaxed ten defect structures with PBEsol, and then, with r²SCAN, the best at each charge that the defect held. A relaxation stops, often at its first step in the second functional, once it is predicted to gain under 4 meV more in the first or 8 meV in the second, and that gain is counted. One that runs out of steps may have up to 50 meV left. The size correction (after Kumagai and Oba) uses a static permittivity of 9 to 24 by axis. Of three sites it is on the one that is lowest at a charge of +1, by 0.05 and 0.83 eV in PBEsol. Its other charges were started only there, and on another site its levels may differ.", "VASP then ran HSE06 on two of the defect's structures and on the perfect cell, with the atoms held. Those are the states that were stable in r²SCAN or might become so, and the hybrid hasn't tested any other charge. The valence-band top is the perfect cell's highest level, moved by r²SCAN's step from its k-point to the true top, and the gap of 4.8 eV is HSE06's by our DFT code.", "As the Fermi level rises through the gap, the defect's charge goes from +1 to 0. (+1/0) lies 3.70 eV above the valence-band top and 1.05 eV below the conduction-band bottom. No negative state was found to be stable in the gap.", "Counting from the valence-band top, the study from r²SCAN's energies, in the same gap, has (+1/0) at 3.86 eV.", "At a charge of +1, it has 2 Al at 2.16 to 2.28 Å, 1 Ti at 2.25 Å and 2 O at 2.54 to 2.58 Å, where O had 2 Al at 1.83 to 1.90 Å, 1 Ti at 1.83 Å and 2 O at 2.41 to 2.57 Å, and lies 0.3 Å off the site. At a charge of 0, with one unpaired electron and 90% of the atoms' spin on one Ti, it has 2 Al at 2.17 to 2.40 Å, 1 Ti at 2.27 Å and 2 O at 2.57 to 2.60 Å, where O had 2 Al at 1.83 to 1.90 Å, 1 Ti at 1.83 Å and 1 O at 2.57 Å, and lies 0.8 Å off the site.", "At a charge of 0, HSE06 leaves a force of 1.0 eV/Å, net of any in the perfect cell, on an atom, so that state might gain up to some tenths of an eV by relaxing."]}, "run_times": {"this_property": ["Our DFT code, r²SCAN single point (16 atoms, 80 k-points): 15 s on 4 vCPUs (Intel Xeon Platinum 8259CL).", "Our DFT code, HSE06 single point with band energies (16 atoms, 48 k-points, bands at 3 k-points): 32 s on 16 vCPUs (AMD EPYC).", "Our DFT code, r²SCAN single point with band energies (16 atoms, 108 k-points, bands at 4 k-points): 4 s on 4 vCPUs (AMD EPYC).", "Our DFT code, r²SCAN DFPT Γ-point phonons, permittivity and Born charges with their ground state (16 atoms, 80 k-points, further k-points of its own for the field's response): 14 s on 16 vCPUs (AMD EPYC).", "pydefect, finite-size charge corrections, 10 runs: 2 to 3 s each on 4 vCPUs, summing to 21 s.", "Its runs, timed or not, include those on the perfect crystal, and the semilocal search for the defect's structures."]}}